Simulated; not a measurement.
{"formula": "BaAgPuSe3", "space_group": "Cmcm", "property": "electric field gradients and quadrupole couplings", "method": {"name": "r²SCAN+rVV10", "program": "dft", "known_error": "In our tests on 74 crystals, none a known magnet or with a U, 83 quadrupole couplings lay typically 10% from the measured ones, but small ones can be far off, and in four salts with nearly degenerate d orbitals Fe's Mössbauer splittings were mostly 1.6 to 3 times too large."}, "notes": ["The gradients are for atoms at rest. Vzz is the tensor's principal value of largest size. A coupling is the size of eQVzz/h, for the isotope's tabulated quadrupole moment Q (Stone, IAEA, INDC(NDS)-0833, 2021). A site's number counts its element's sites in the structure's order.", "Spin–orbit coupling is left out, which can move the gradients at and beside Pu. In our tests it moved some heavy elements' by next to nothing, and Bi's in Bi₂Se₃ by over half.", "The gradients are those of the magnetic state, whose order, uneven filling of the orbitals or slight distortion can give a site a gradient or an asymmetry that the structure's symmetry forbids. Where it makes a site's atoms differ, the largest is given. An NQR line leaves out the hyperfine field of that order, which would split it.", "The remaining notes are on the crystal's structure and ground state.", "A partly filled 5f shell has several states in r²SCAN, and a calculation can end in one that is up to 0.1 eV per atom above the lowest, with another gap and another ranking of the magnetic orders.", "r²SCAN puts the filled 5f levels of plutonium too high and the empty ones too low, so the real gap may be much wider than r²SCAN's.", "r²SCAN+rVV10 can choose the wrong magnetic order, or give one to a crystal that really has none."], "caution": "Some of these results are doubtful; see the notes after them.", "values": {"sites": {"Ag": {"Vzz_1e21_V_per_m2": 2.47, "asymmetry": 0.98}, "Ba": {"Vzz_1e21_V_per_m2": -1.46, "asymmetry": 0.19, "Vzz_axis": "along a", "isotope": "137Ba", "quadrupole_coupling_size_MHz": 8.34, "highest_NQR_line_MHz": 4.19}, "Pu": {"Vzz_1e21_V_per_m2": null}, "Se1": {"Vzz_1e21_V_per_m2": -11.0, "asymmetry": 0.62}, "Se2": {"Vzz_1e21_V_per_m2": 10.6, "asymmetry": 0.1}}}, "structure": {"cell": {"a": 4.307, "b": 14.157, "c": 10.794}, "sites": [["Ag", "4c", 0, 0.4698, 0.25], ["Ba", "4c", 0, 0.7502, 0.25], ["Pu", "4a", 0, 0, 0], ["Se", "4c", 0, 0.0805, 0.25], ["Se", "8f", 0, 0.3618, 0.053]], "relaxed_in": "r²SCAN+rVV10", "starting_structure": "a calculated one from the Alexandria database"}, "ground_state": {"method": "r²SCAN+rVV10", "program": "dft", "energy_above_hull_meV_per_atom": 0, "magnetic_order": "ferromagnetic", "kind_of_order_is_decided_in_this_method": false}, "notes_on_the_results": {"notes": ["In 10²¹ V/m², Vzz comes out as +9.62 (asymmetry 0.12) at Pu. That isn't given as a value, since the f shell may be partly filled, and this calculation can't be relied on for which of its orbitals are filled.", "Where the asymmetry is near 1, Vzz's sign and axis say little.", "The remaining notes are on the crystal's structure and ground state.", "The ground state's moments on plutonium are the spins alone, without the orbital moments that spin–orbit coupling brings. The real moments on plutonium, and their order, may be quite different, or they may vanish.", "The magnetic order is undecided, since the lowest states are too close to rank with confidence.", "The gap depends on the order: in r²SCAN+rVV10 and on the same k-points, another state, with opposed spins and no net moment, has a gap that is 0.08 eV wider."]}, "run_times": {"this_property": ["r²SCAN+rVV10 single point with electric field gradients (12 atoms, 144 k-points, spin-polarised): 3.0 min on 16 vCPUs (Intel Xeon)."]}}